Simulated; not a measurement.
{"formula": "TlV3O6(SeO3)2", "space_group": "P6_3", "property": "large polarons", "method": {"name": "r²SCAN, by Fröhlich's model and Feynman's solution of it, from the band masses, the Born charges and the vibrations at Γ", "program": "dft", "known_error": "In our tests on six simple semiconductors and halides, the electrons' coupling lay within 20% of the value that follows from measurements in five (listed by Devreese, arXiv:cond-mat/0004497) and was half of it in CuCl (whose measured phonon we took from memory), and holes, edges of d or f bands and compounds of Pb, Bi or Po weren't tested."}, "notes": ["Spin–orbit coupling is left out. Where an edge is made of the levels of Tl or Se, other than s levels, it can change that carrier's mass severalfold, and the other values change with the mass.", "Masses are in electron masses, at the polar phonons' energy from each band edge, and α is the Fröhlich coupling. The model leaves out short-range forces, which can trap a carrier whatever its α.", "The remaining notes are on the crystal's structure and ground state.", "In our tests on thirteen oxides of pentavalent V, the gap in r²SCAN was from 13% narrower than the measured one to 30% wider, and more often wider."], "caution": "Some of these results are doubtful; see the notes after them.", "structure": {"cell": {"a": 7.096, "c": 11.607}, "sites": [["Tl", "2b", "1/3", "2/3", -0.0379], ["V", "6c", 0.1233, 0.334, 0.3203], ["Se", "2a", 0, 0, 0.1013], ["Se", "2b", "1/3", "2/3", 0.5438], ["O", "6c", 0.0801, 0.5383, 0.2956], ["O", "6c", 0.1174, 0.8662, 0.1653], ["O", "6c", 0.1224, 0.8699, 0.8529], ["O", "6c", 0.1983, 0.7825, 0.4813]], "relaxed_in": "r²SCAN", "starting_structure": "a measured one from the Crystallography Open Database"}, "values": {"electron_frohlich_coupling": null, "electron_polaron_binding_meV": null, "electron_polaron_mass_m_e": null, "hole_frohlich_coupling": null, "hole_polaron_binding_meV": null, "hole_polaron_mass_m_e": null, "mean_longitudinal_polar_phonon_meV": null}, "ground_state": {"method": "r²SCAN", "program": "dft", "energy_above_hull_meV_per_atom": 0, "magnetic_order": "none"}, "notes_on_the_results": {"notes": ["A polar vibration is so soft that the coupling depends on small errors in the forces. The lowest polar one lies at 32 cm⁻¹, and its kinetic energy is 71% Tl and 11% O. Adding (2.5 meV)² to the square of each vibration's energy changes the coupling by more than our limit of 8%.", "ε∞ is 4.51 and ε₀ is 14.4, and 1/ε∞ − 1/ε₀, as a mean over directions, is 0.151. The longitudinal polar modes that screen most lie between 5 and 112 meV. One mean stands for them only roughly. Of all this, only ε∞ counts as a value.", "Electrons, at A: the conductivity mass is 10, and α uses ⟨√m⟩² = 11, over 4 bands. Summed over the polar modes, α is 10.68, and with a mean phonon of 43 meV the length √(ħ/2mω) is 2.8 Å. The polaron is bound by 651 meV, and its mass is 9200. With the band's anisotropy, the coupling is taken to add to the polaron's mass as α = 15.37 would in a round band. The bands' mixing, which is left out, would make the polaron heavier. By direction and band, the masses run from about 3.7 to 200 or more, so one mass stands for them only roughly. The polaron's binding and mass are unsure, since so strongly coupled a carrier may well trap itself and hop, which a large polaron's model doesn't describe. None of these numbers for the electrons counts as a value, since they rest on that soft vibration.", "Holes, at K: the conductivity mass is 3.6, and α uses ⟨√m⟩² = 5.3, over 2 bands. Summed over the polar modes, α is 7.29, and with a mean phonon of 43 meV the length √(ħ/2mω) is 4.1 Å. The polaron is bound by 369 meV, and its mass is 300. With the band's anisotropy, the coupling is taken to add to the polaron's mass as α = 9.49 would in a round band. The bands' mixing, which is left out, would make the polaron heavier. By direction and band, the masses run from about 2.2 to 79 or more, so one mass stands for them only roughly. The polaron's binding and mass are unsure, since so strongly coupled a carrier may well trap itself and hop, which a large polaron's model doesn't describe. None of these numbers for the holes counts as a value, since they rest on that soft vibration.", "The remaining notes are on the crystal's structure and ground state.", "The crystal's relaxation moved far from the starting structure."]}, "run_times": {"this_property": ["r²SCAN DFPT Γ-point phonons, permittivity and Born charges with their ground state (36 atoms, 48 k-points, further k-points of its own for the field's response): 2.6 min on 16 vCPUs (AMD EPYC).", "r²SCAN single point with band energies, 2 runs (36 atoms, 32 k-points): 20 s (bands at 49 k-points) and 29 s (bands at 71 k-points) on 16 vCPUs (AMD EPYC).", "r²SCAN single point with band energies (36 atoms, 32 k-points, bands at 1 k-point): 13 s on 4 vCPUs (AMD EPYC).", "Together these used 56 vCPU-minutes."]}}